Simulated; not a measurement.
{"formula": "K3NaMg2Cl8", "space_group": "P-3m1", "property": "relaxed structure and formation energy", "method": {"name": "r²SCAN+rVV10", "program": "dft"}, "notes": ["A learned potential took the relaxation's first steps, and DFT finished it. No distortion of lower symmetry was looked for, except any that an order of spins or orbitals brings, so the crystal may be unstable against one.", "The hull is built from a list of measured and predicted phases of these elements, in the same method. Most of those were relaxed by a learned potential and then loosely by DFT, which in a few left the potential's cell as it was.", "A label such as K1 counts that element's sites, in the structure's order.", "The formation energy is relative to bcc K, bcc Na, hcp Mg and Cl₂ molecules.", "Our list of phases has no other structure of this formula, so none was compared.", "The gap of a halide in r²SCAN+rVV10 is typically 25 to 35% too narrow, by our tests."], "structure": {"cell": {"a": 7.165, "c": 8.874}, "sites": [["K", "1a", 0, 0, 0], ["K", "2d", "1/3", "2/3", 0.3965], ["Na", "1b", 0, 0, 0.5], ["Mg", "2d", "1/3", "2/3", 0.8094], ["Cl", "2d", "1/3", "2/3", 0.065], ["Cl", "6i", 0.1659, 0.8341, 0.6917]], "relaxed_in": "r²SCAN+rVV10", "before_relaxation": {"source": "a calculated one from the Alexandria database", "space_group": "P-3m1", "cell": {"a": 7.411, "c": 9.015}, "sites": [["K", "1a", 0, 0, 0], ["K", "2d", "1/3", "2/3", 0.3889], ["Na", "1b", 0, 0, 0.5], ["Mg", "2d", "1/3", "2/3", 0.8028], ["Cl", "2d", "1/3", "2/3", 0.057], ["Cl", "6i", 0.168, 0.832, 0.6901]]}}, "values": {"formation_energy_eV_per_atom": -2.189, "energy_above_hull_meV_per_atom": 86, "cohesive_energy_eV_per_atom": 3.48, "band_gap_eV": 5.57, "gap_is_direct": true, "least_direct_gap_eV": 5.57, "density_g_per_cm3": 1.99, "volume_Å3_per_atom": 28.18, "magnetic_order": "none", "dimensions_of_bonding": 3, "is_polar": false, "nearest_neighbours_Å": {"Mg–Cl": 2.27, "Na–Cl": 2.67, "K–Cl": 2.94}, "neighbours": {"K1": "6 Cl at 3.42 Å", "K2": "10 Cl (1 at 2.94, 3 at 3.34 and 6 at 3.67 Å) and 1 Mg at 3.66 Å", "Na": "6 Cl at 2.67 Å [NaCl₆ octahedron, angles 84 to 96°]", "Mg": "4 Cl (1 at 2.27 and 3 at 2.33 Å) [MgCl₄ tetrahedron, angles 101 to 117°]", "Cl1": "1 Mg at 2.27 Å and 1 K at 2.94 Å", "Cl2": "1 Mg at 2.33 Å, 1 Na at 2.67 Å and 4 K (1 at 3.34, 1 at 3.42 and 2 at 3.67 Å)"}, "lowest_mixture_of_other_formulas": [{"formula": "KMgCl3", "space_group": "Pnma", "share_of_atoms": 0.536, "formation_energy_eV_per_atom": -2.292, "structure_is_from": "Alexandria"}, {"formula": "K3NaMgCl6", "space_group": "R-3c", "share_of_atoms": 0.393, "formation_energy_eV_per_atom": -2.276, "structure_is_by_analogy": true}, {"formula": "NaCl", "space_group": "Fm-3m", "share_of_atoms": 0.071, "formation_energy_eV_per_atom": -2.147, "structure_is_from": "the Materials Project"}], "energy_above_that_mixture_meV_per_atom": 86}, "notes_on_the_results": {"notes": ["Through its 6 Cl, Na shares corners with 6 Mg. Through its 4 Cl, Mg shares corners with 3 Na. That count leaves out K.", "No moments survive from a start with parallel spins.", "The band gap is direct, at Γ."], "on_the_method": {"known_error": "On compounds with a large volume per atom in our tests, it missed measured formation enthalpies by 0.06 eV per atom and volumes by 1.7% on average. Its competing phases and elements may have used any of our builds. Put on one zero, their energies agreed within 0.13 meV per atom in nine of ten, but about one magnetic run in fifty ended in another state."}}, "run_times": {"relaxation_and_ground_state": ["The learned potential PET-MAD, first guess at the structure, which DFT may not use (14 atoms): 15 s on 4 vCPUs (Intel Xeon).", "r²SCAN+rVV10 single point, 2 runs (14 atoms): 15 s (135 k-points) and 16 s (36 k-points, spin-polarised) on 4 vCPUs (Intel Xeon).", "r²SCAN+rVV10 relaxation (14 atoms, 36 k-points, 5 steps): 10 s on 16 vCPUs (Intel Xeon).", "r²SCAN+rVV10 single point with band energies (14 atoms, 36 k-points, bands at 24 k-points): 6 s on 16 vCPUs (Intel Xeon).", "r²SCAN+rVV10 single point with band energies (14 atoms, 36 k-points, bands at 4 k-points): 11 s on 4 vCPUs (Intel Xeon).", "Together these used 8.1 vCPU-minutes."]}}